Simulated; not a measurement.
{"formula": "ScHCl2", "space_group": "P6_3/mmc", "property": "Bader charges", "method": {"name": "r²SCAN+rVV10, with Bader's analysis of the density", "program": "our DFT code", "known_error": "In our tests on over 100 crystals, our DFT code's and VASP's mean charges of an element differed by 0.01 e in the median, and by about 0.3 e at most, in perchlorates, where our DFT code's match a calculation with all the electrons."}, "notes": ["A Bader charge is not an oxidation state: in a salt it's usually smaller, and in an alloy it also counts how the atoms share the space.", "Our own script averages the atoms' charges, and gives any maximum of the density on a bond between two like atoms of a non-metal or metalloid to those atoms.", "The remaining notes are on the crystal's structure and ground state.", "The gap of a halide in r²SCAN+rVV10 is typically 25 to 35% too narrow, by our tests."], "structure": {"cell": {"a": 3.464, "c": 12.882}, "sites": [["Sc", "2b", 0, 0, 0.25], ["H", "2c", "1/3", "2/3", 0.25], ["Cl", "4f", "1/3", "2/3", 0.6184]], "relaxed_in": "r²SCAN+rVV10", "starting_structure": "a calculated one from the Open Quantum Materials Database"}, "values": {"mean_charges_e": {"Sc": 1.9, "H": -0.56, "Cl": -0.67}, "mean_basin_volumes_Å3": {"Sc": 9.3, "H": 6.0, "Cl": 25.8}}, "ground_state": {"method": "r²SCAN+rVV10", "program": "our DFT code", "energy_above_hull_meV_per_atom": 0, "magnetic_order": "none"}, "run_times": {"this_property": ["Our DFT code, r²SCAN+rVV10 single point with Bader charges (8 atoms, 363 k-points): 11 s on 4 vCPUs (Intel Xeon)."]}}